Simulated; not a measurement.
{"formula": "CrNiPt2", "space_group": "P4/mmm", "property": "relaxed structure and formation energy", "method": {"name": "r²SCAN", "program": "dft", "known_error": "On magnetic metals in our tests, it missed measured formation enthalpies by 0.08 eV per atom and volumes by 2% on average. Its competing phases and elements may have used one too. Put on one zero, their energies agreed within 0.13 meV per atom in nine of ten, but about one magnetic run in fifty ended in another state."}, "notes": ["A learned potential took the relaxation's first steps, and DFT finished it. No distortion of lower symmetry was looked for, except any that an order of spins or orbitals brings, so the crystal may be unstable against one.", "The values with spin–orbit coupling rest on a further run, with no atom moved and the spins started along c. All the others leave it out.", "The hull is built from a list of measured and predicted phases of these elements, in the same method. Most of those were relaxed by a learned potential and then loosely by DFT, which in a few left the potential's cell as it was.", "In our tests the cohesive energies of 22 transition metals missed by 0.4 eV per atom on average, and a compound carries its elements' errors in proportion.", "The states at the Fermi level are averaged over about 0.1 eV.", "The formation energy is relative to antiferromagnetic bcc Cr, ferromagnetic fcc Ni and fcc Pt.", "Our list of phases has no other structure of this formula, so none was compared.", "r²SCAN puts the magnetic metals Cr, Fe and Co too low in energy beside many of their compounds, so one that has been made can seem unstable, most of all where that element is among its competing phases. In our tests, the formation energies of CoSb, Co₂P, Zr₂Co, HfCo₂, FeGe, FeSi and Cr₃Si lay about 0.1 to 0.2 eV per atom above measured ones, but those of Pt's alloys with Cr or Fe (CrPt₃, FePt, FePt₃ and Fe₃Pt) lay about as far below.", "r²SCAN can give a metal moments that are too large, or that the real one lacks, and can choose the wrong order."], "values": {"formation_energy_eV_per_atom": -0.288, "energy_above_hull_meV_per_atom": 28, "cohesive_energy_eV_per_atom": 5.16, "band_gap_eV": 0.0, "states_at_fermi_level_per_eV_per_atom": 0.75, "unenhanced_sommerfeld_coefficient_mJ_per_K2_per_mol_of_atoms": 1.76, "density_g_per_cm3": 15.22, "volume_Å3_per_atom": 13.66, "magnetic_order": "ferromagnetic", "kind_of_order_is_decided_in_this_method": true, "net_moment_μB_per_formula_unit": 3.89, "formation_energy_with_spin_orbit_eV_per_atom": -0.279, "band_gap_with_spin_orbit_eV": 0.0, "states_at_fermi_level_with_spin_orbit_per_eV_per_atom": 0.78, "dimensions_of_bonding": 3, "is_polar": false, "nearest_neighbours_Å": {"Cr–Pt": 2.67, "Ni–Pt": 2.67}, "neighbours": {"Cr": "8 Pt at 2.67 Å and 4 Ni at 2.72 Å [cuboctahedron]", "Ni": "8 Pt at 2.67 Å and 4 Cr at 2.72 Å [cuboctahedron]", "Pt": "4 Cr at 2.67 Å, 4 Ni at 2.67 Å and 4 Pt at 2.72 Å [cuboctahedron]"}, "shortest_distances_of_other_pairs_Å": {"Cr–Cr": 3.7, "Ni–Ni": 3.7}, "lowest_mixture_of_other_formulas": [{"formula": "CrPt2", "space_group": "I4/mmm", "share_of_atoms": 0.5, "formation_energy_eV_per_atom": -0.413, "structure_is_from": "our own calculations"}, {"formula": "Ni3Pt", "space_group": "Pm-3m", "share_of_atoms": 0.333, "formation_energy_eV_per_atom": -0.09, "structure_is_from": "the Materials Project"}, {"formula": "CrPt", "space_group": "P4/mmm", "share_of_atoms": 0.167, "formation_energy_eV_per_atom": -0.477, "structure_is_from": "the Materials Project"}], "energy_above_that_mixture_meV_per_atom": 28}, "structure": {"cell": {"a": 3.845, "c": 3.696}, "sites": [["Cr", "1a", 0, 0, 0], ["Ni", "1c", 0.5, 0.5, 0], ["Pt", "2e", 0, 0.5, 0.5]], "relaxed_in": "r²SCAN", "before_relaxation": {"source": "a calculated one from the Alexandria database", "space_group": "P4/mmm", "cell": {"a": 3.864, "c": 3.726}, "sites": [["Cr", "1a", 0, 0, 0], ["Ni", "1c", 0.5, 0.5, 0], ["Pt", "2e", 0, 0.5, 0.5]]}}, "notes_on_the_results": {"notes": ["The relaxed crystal is itself among the listed phases, one from OQMD."]}, "run_times": {"relaxation_and_ground_state": ["The learned potential PET-OMat, first guess at the structure, which DFT may not use (4 atoms): 9 s on 4 vCPUs (Intel Xeon).", "r²SCAN single point, 12 runs: from 5 s (4 atoms, 150 k-points, spin-polarised) to 31 s (8 atoms, 432 k-points, spin-polarised, light settings) on 4 vCPUs (AMD EPYC), summing to 2.8 min.", "r²SCAN single point, 2 runs (spin-polarised): 24 s (16 atoms, 224 k-points, light settings) and 25 s (8 atoms, 2,025 k-points) on 16 vCPUs (AMD EPYC).", "r²SCAN relaxation (4 atoms, 686 k-points, spin-polarised, 5 steps): 17 s on 4 vCPUs (AMD EPYC).", "r²SCAN relaxation, 5 runs (spin-polarised): from 12 s (8 atoms, 7×7×7 k-mesh, 5 steps) to 24 s (8 atoms, 2,025 k-points, 4 steps) on 16 vCPUs (AMD EPYC), summing to 92 s.", "r²SCAN single point with band energies (4 atoms, 4,050 k-points, bands at 354 k-points, spin-polarised): 13 s on 16 vCPUs (AMD EPYC).", "r²SCAN single point with density of states (4 atoms, 2,662 k-points, spin-polarised): 25 s on 4 vCPUs (AMD EPYC).", "r²SCAN+SOC single point with density of states (4 atoms, 2,662 k-points): 89 s on 16 vCPUs (AMD EPYC).", "Together these used 79 vCPU-minutes."]}}